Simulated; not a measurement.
{"formula": "Na2UO3(IO3)4", "space_group": "C2", "property": "relaxed structure and formation energy", "method": {"name": "r²SCAN", "program": "dft", "known_error": "On compounds of Pa to Cm in our tests, with or without rVV10, it missed over 50 measured formation enthalpies by 0.07 to 0.08 eV per atom and 147 volumes by 2.2% on average. Its competing phases and elements may have used any of our builds. Put on one zero, their energies agreed within 0.13 meV per atom in nine of ten, but about one magnetic run in fifty ended in another state."}, "notes": ["A learned potential took the relaxation's first steps, and DFT finished it. No distortion of lower symmetry was looked for, except any that an order of spins or orbitals brings, so the crystal may be unstable against one.", "The values with spin–orbit coupling rest on a further run, with no atom moved. All the others leave it out. With Pa to Cm we haven't tested the coupling's effect on the formation energy against measurement, and it can differ much between functionals and between programs.", "The hull is built from a list of measured and predicted phases of these elements, in the same method. Most of those were relaxed by a learned potential and then loosely by DFT, which in a few left the potential's cell as it was.", "In our tests the cohesive energies of Th to Cm missed by up to 1 eV per atom.", "A label such as Na1 counts that element's sites, in the structure's order.", "The formation energy is relative to bcc Na, α-U, solid I₂ and O₂ molecules.", "Our list of phases has no other structure of this formula, so none was compared.", "Uranium has no stable isotope, so this crystal is radioactive.", "Where empty 5f levels set the gap, that in r²SCAN can be far narrower than a hybrid functional's, and we haven't tested it against measurement."], "values": {"formation_energy_eV_per_atom": -1.008, "energy_above_hull_meV_per_atom": 114, "cohesive_energy_eV_per_atom": 3.52, "band_gap_eV": 2.53, "gap_is_direct": false, "least_direct_gap_eV": 2.57, "density_g_per_cm3": 4.74, "volume_Å3_per_atom": 16.42, "magnetic_order": "none", "formation_energy_with_spin_orbit_eV_per_atom": -1.003, "band_gap_with_spin_orbit_eV": 2.44, "least_direct_gap_with_spin_orbit_eV": 2.45, "dimensions_of_bonding": 3, "is_polar": true, "nearest_neighbours_Å": {"I–O": 1.8, "U–O": 1.82, "O–O": 1.86, "Na–O": 2.26}, "neighbours": {"Na1": "6 O (2 at 2.58, 2 at 2.63 and 2 at 2.71 Å) [distorted NaO₆ trigonal prism; 2 more O at 3.23 Å]", "Na2": "6 O (2 at 2.26 and 4 at 2.35 Å) [NaO₆ octahedron, angles 81 to 96°]", "U": "7 O (2 at 1.82 and 5 at 2.16 to 2.39 Å, the nearest two 178° apart)", "I1": "3 O (1 at 1.80, 1 at 1.82 and 1 at 1.84 Å) [IO₃ trigonal pyramid]", "I2": "3 O (1 at 1.80, 1 at 1.81 and 1 at 1.93 Å) [IO₃ trigonal pyramid]", "O1": "2 O at 1.86 Å (145° apart) and 1 U at 2.16 Å", "O2": "1 U at 1.82 Å and 1 Na at 2.26 Å", "O3": "1 I at 1.84 Å and 1 U at 2.27 Å", "O4": "1 I at 1.81 Å and 2 Na at 2.35 and 2.63 Å", "O5 and O7": "1 I at 1.80 to 1.82 Å and 1 Na at 2.35 to 2.58 Å", "O6": "1 O at 1.86 Å, 1 I at 1.93 Å (O–O–I 131°) and 1 U at 2.39 Å", "O8": "1 I at 1.80 Å and 1 Na at 2.71 Å"}, "shortest_distances_of_other_pairs_Å": {"Na–U": 3.82, "Na–Na": 3.92}, "lowest_mixture_of_other_formulas": [{"formula": "UO2(IO3)2", "space_group": "P2_1/c", "share_of_atoms": 0.5, "formation_energy_eV_per_atom": -1.374, "structure_is_from": "the Materials Project"}, {"formula": "NaIO3", "space_group": "Pnma", "share_of_atoms": 0.455, "formation_energy_eV_per_atom": -0.956, "structure_is_from": "the Materials Project"}, {"formula": "O2", "space_group": "C2/m", "share_of_atoms": 0.045, "formation_energy_eV_per_atom": -0.028, "structure_is_from": "the Materials Project"}], "energy_above_that_mixture_meV_per_atom": 114}, "structure": {"cell": {"a": 11.275, "b": 8.398, "c": 7.633, "beta": 90.56}, "sites": [["Na", "2a", 0, 0, 0], ["Na", "2a", 0, 0.4668, 0], ["U", "2b", 0, 0.4759, 0.5], ["I", "4c", 0.2243, 0.7437, 0.7674], ["I", "4c", 0.245, 0.2379, 0.7738], ["O", "2b", 0, 0.2193, 0.5], ["O", "4c", 0.0638, 0.4802, 0.2817], ["O", "4c", 0.1353, 0.661, 0.586], ["O", "4c", 0.1272, 0.2541, 0.9316], ["O", "4c", 0.1406, 0.6678, 0.952], ["O", "4c", 0.151, 0.285, 0.5677], ["O", "4c", 0.1614, 0.94, 0.771], ["O", "4c", 0.1874, 0.9314, 0.2109]], "relaxed_in": "r²SCAN", "before_relaxation": {"source": "a calculated one from the Materials Project", "space_group": "C2", "cell": {"a": 11.428, "b": 8.424, "c": 7.758, "beta": 91.59}, "sites": [["Na", "2a", 0, 0, 0], ["Na", "2a", 0, 0.4642, 0], ["U", "2b", 0, 0.4669, 0.5], ["I", "4c", 0.2198, 0.7443, 0.7652], ["I", "4c", 0.246, 0.2347, 0.7817], ["O", "2b", 0, 0.2104, 0.5], ["O", "4c", 0.0652, 0.4715, 0.2834], ["O", "4c", 0.1304, 0.6577, 0.5843], ["O", "4c", 0.1315, 0.251, 0.941], ["O", "4c", 0.1347, 0.6743, 0.9482], ["O", "4c", 0.1494, 0.2757, 0.5744], ["O", "4c", 0.1599, 0.9438, 0.7625], ["O", "4c", 0.1889, 0.9318, 0.2084]]}}, "notes_on_the_results": {"notes": ["Through its 6 O, Na1 shares an edge with 1 Na, and corners with 6 I. Through its 6 O, Na2 shares an edge with 1 Na, and corners with 2 U and 4 I. Through its 7 O, U shares corners with 2 Na and 4 I. Through its 3 O, I1 shares corners with 2 Na and 1 U. Through its 3 O, I2 shares corners with 3 Na and 1 U.", "No moments survive from a start with parallel spins.", "The band gap is indirect, from the zone-boundary point k = (1, 0, −0.5) to the zone-boundary point k = (0, 0, 0.5). The least direct gap lies at the zone-boundary point k = (1, 0, −0.5). Here k is in the reciprocal axes of the conventional cell."]}, "run_times": {"relaxation_and_ground_state": ["The learned potential PET-OMat, first guess at the structure, which DFT may not use (22 atoms): 9 s on 4 vCPUs (AMD EPYC).", "r²SCAN single point, 2 runs (22 atoms): 20 s (18 k-points) and 1.8 min (30 k-points, spin-polarised) on 4 vCPUs (Intel Xeon).", "r²SCAN single point (22 atoms, 128 k-points): 27 s on 16 vCPUs (Intel Xeon).", "r²SCAN relaxation (22 atoms, 30 k-points, 12 steps): 2.7 min on 16 vCPUs (Intel Xeon).", "r²SCAN single point with band energies, 3 runs (22 atoms, 30 k-points): from 14 s (bands at 17 k-points) to 30 s (bands at 73 k-points) on 16 vCPUs (Intel Xeon), summing to 69 s.", "r²SCAN+SOC single point with band energies (22 atoms, 18 k-points, bands at 11 k-points): 85 s on 16 vCPUs (Intel Xeon).", "Together these used 1.7 vCPU-hours."]}}